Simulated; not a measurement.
{"material": "amorphous Ti₀.₇Zr₀.₃O₂ on GaN", "family": "amorphous insulators on GaN and silicon carbide", "design": {"channel": "GaN", "host": "Ti", "guest": "Zr", "share": 0.3, "nitrogen": 0}, "what": "one periodic stack of amorphous Ti₀.₇Zr₀.₃O₂ and GaN(0001), with two interfaces", "formula": "Ga120Ti25Zr11H18N120O81", "method": "Quenched from the melt with the learned potential PET-MAD, and partly relaxed in r²SCAN with the channel's inner planes held. The barriers use this stack's line-up, HSE06 edges for the channel, and dielectric-dependent PBE0 edges for the vibrating glass. The channel is two mirrored halves, whose backs are capped with hydrogen and face each other across a gap.", "check_against_measurements": {"summary": "Barriers for holes were compared with 18 photoemission values from three groups, mostly of simple oxides on GaN. A change of insulator within one group's values was 0.63 eV off, against 1.03 eV for predicting no change, but among the metal oxides alone it was hardly better than predicting no change. Barriers for electrons failed the same check (1.6 eV off, no better than no change), and oxynitrides, the interface's own dipole and the other properties are unchecked.", "properties": {"barrier for holes": {"bar": "missed, with an error in a change of 0.63 eV, where 0.5 was allowed and predicting no change gives 1.03", "least_change_taken_as_resolved": "0.65 eV"}}, "failed": {"barrier for electrons": "an error in a change of 1.63 eV, against a bar of 0.50 and 1.60 for predicting no change"}}, "known_limit": "Against 12 measured cases on GaN and SiC, ten of this method's conduction edges were within about 0.8 eV, as often high as low. MgO's was about 3 eV too low, and that of an oxide of Al and Ti 1.5 eV too high. So a change in the barrier for electrons between insulators was no better than predicting none.", "caveats": ["By our own rule, a cell is partly crystallised if its cations' strongest Bragg peak is over half a perfect crystal's. Glassy ones have 0.15 to 0.4 of it, and some lie between.", "The hybrid's gaps of these glasses can miss those of real films by about 2 eV either way. Silica's is 9.9 eV against a measured 8.9 (Afanas'ev and Stesmans, 2000), and MgO's barriers on GaN are 2.3 eV for holes and 0.1 for electrons, against a measured 1.2 and 2.8 (Supardan and colleagues, 2019)."], "against_photoemission": "This very pair wasn't compared. In the check's TiO₂ on GaN, the insulator's conduction edge over the channel's valence edge is 0.53 eV above one group's measured value, and the barrier for holes is 0.34 eV above one group's measured value. This design may miss by another amount.", "quench_ps": 13.8, "partly_crystallised": false, "strongest_bragg_peak_of_the_cations": 0.308, "barriers_ev": {"electrons": 0.502, "holes": 0.953}, "r2scan_gap_at_one_k_point_ev": 2.273, "largest_force_left_ev_angstrom": 0.127, "structure_from_learned_potential": {"lattice_angstrom": [[9.567, 5.524, 0.0], [-9.567, 5.524, 0.0], [0.0, 0.0, 45.743]], "sites_fractional": [["Ga", 0.9965, 0.5012, 0.6153], ["Ga", 0.1593, 0.8364, 0.6158], ["Ga", 0.998, 0.0054, 0.6106], ["Ga", 0.1652, 0.335, 0.6109], ["Ga", 0.3307, 0.6654, 0.6132], ["Ga", 0.3338, 0.1673, 0.6119], ["Ga", 0.4943, 0.4991, 0.6106], ["Ga", 0.6649, 0.8379, 0.613], ["Ga", 0.5004, 0.0025, 0.6138], ["Ga", 0.6672, 0.3394, 0.614], ["Ga", 0.8302, 0.6738, 0.6158], ["Ga", 0.834, 0.1708, 0.6135], ["N", 0.1633, 0.6701, 0.6017], ["N", 0.3294, 0.9956, 0.5999], ["N", 0.1684, 0.1687, 0.5983], ["N", 0.33, 0.5009, 0.5975], ["N", 0.4958, 0.8339, 0.5996], ["N", 0.5006, 0.3349, 0.5984], ["N", 0.6636, 0.6695, 0.6], ["N", 0.8306, 0.0038, 0.5982], ["N", 0.6674, 0.1723, 0.5996], ["N", 0.8321, 0.5077, 0.6007], ["N", 0.9956, 0.8352, 0.5993], ["N", 0.9985, 0.337, 0.5991], ["Ga", 0.1659, 0.6672, 0.5578], ["Ga", 0.3325, 0.9983, 0.5571], ["Ga", 0.1674, 0.167, 0.5559], ["Ga", 0.3329, 0.5003, 0.5556], ["Ga", 0.4993, 0.8334, 0.5569], ["Ga", 0.5006, 0.3333, 0.5562], ["Ga", 0.6674, 0.6676, 0.5569], ["Ga", 0.8327, 0.0007, 0.5561], ["Ga", 0.6669, 0.1676, 0.557], ["Ga", 0.8332, 0.5013, 0.5575], ["Ga", 0.9994, 0.8327, 0.5568], ["Ga", 0.9993, 0.3339, 0.5566], ["N", 0.0, 0.5, 0.5426], ["N", 0.1667, 0.8333, 0.5426], ["N", 0.0, 0.0, 0.5426], ["N", 0.1667, 0.3333, 0.5426], ["N", 0.3333, 0.6667, 0.5426], ["N", 0.3333, 0.1667, 0.5426], ["N", 0.5, 0.5, 0.5426], ["N", 0.6667, 0.8333, 0.5426], ["N", 0.5, 0.0, 0.5426], ["N", 0.6667, 0.3333, 0.5426], ["N", 0.8333, 0.6667, 0.5426], ["N", 0.8333, 0.1667, 0.5426], ["Ga", 0.0, 0.5, 0.4998], ["Ga", 0.1667, 0.8333, 0.4998], ["Ga", 0.0, 0.0, 0.4998], ["Ga", 0.1667, 0.3333, 0.4998], ["Ga", 0.3333, 0.6667, 0.4998], ["Ga", 0.3333, 0.1667, 0.4998], ["Ga", 0.5, 0.5, 0.4998], ["Ga", 0.6667, 0.8333, 0.4998], ["Ga", 0.5, 0.0, 0.4998], ["Ga", 0.6667, 0.3333, 0.4998], ["Ga", 0.8333, 0.6667, 0.4998], ["Ga", 0.8333, 0.1667, 0.4998], ["N", 0.1667, 0.6667, 0.4858], ["N", 0.3333, 1.0, 0.4858], ["N", 0.1667, 0.1667, 0.4858], ["N", 0.3333, 0.5, 0.4858], ["N", 0.5, 0.8333, 0.4858], ["N", 0.5, 0.3333, 0.4858], ["N", 0.6667, 0.6667, 0.4858], ["N", 0.8333, 1.0, 0.4858], ["N", 0.6667, 0.1667, 0.4858], ["N", 0.8333, 0.5, 0.4858], ["N", 0.0, 0.8333, 0.4858], ["N", 1.0, 0.3333, 0.4858], ["Ga", 0.1667, 0.6667, 0.443], ["Ga", 0.3333, 1.0, 0.443], ["Ga", 0.1667, 0.1667, 0.443], ["Ga", 0.3333, 0.5, 0.443], ["Ga", 0.5, 0.8333, 0.443], ["Ga", 0.5, 0.3333, 0.443], ["Ga", 0.6667, 0.6667, 0.443], ["Ga", 0.8333, 1.0, 0.443], ["Ga", 0.6667, 0.1667, 0.443], ["Ga", 0.8333, 0.5, 0.443], ["Ga", 0.0, 0.8333, 0.443], ["Ga", 1.0, 0.3333, 0.443], ["N", 0.0, 0.5, 0.4291], ["N", 0.1667, 0.8333, 0.4291], ["N", 0.0, 0.0, 0.4291], ["N", 0.1667, 0.3333, 0.4291], ["N", 0.3333, 0.6667, 0.4291], ["N", 0.3333, 0.1667, 0.4291], ["N", 0.5, 0.5, 0.4291], ["N", 0.6667, 0.8333, 0.4291], ["N", 0.5, 0.0, 0.4291], ["N", 0.6667, 0.3333, 0.4291], ["N", 0.8333, 0.6667, 0.4291], ["N", 0.8333, 0.1667, 0.4291], ["Ga", 0.0, 0.5, 0.3863], ["Ga", 0.1667, 0.8333, 0.3863], ["Ga", 0.0, 0.0, 0.3863], ["Ga", 0.1667, 0.3333, 0.3863], ["Ga", 0.3333, 0.6667, 0.3863], ["Ga", 0.3333, 0.1667, 0.3863], ["Ga", 0.5, 0.5, 0.3863], ["Ga", 0.6667, 0.8333, 0.3863], ["Ga", 0.5, 0.0, 0.3863], ["Ga", 0.6667, 0.3333, 0.3863], ["Ga", 0.8333, 0.6667, 0.3863], ["Ga", 0.8333, 0.1667, 0.3863], ["N", 0.1667, 0.6667, 0.3723], ["N", 0.3333, 1.0, 0.3723], ["N", 0.1667, 0.1667, 0.3723], ["N", 0.3333, 0.5, 0.3723], ["N", 0.5, 0.8333, 0.3723], ["N", 0.5, 0.3333, 0.3723], ["N", 0.6667, 0.6667, 0.3723], ["N", 0.8333, 1.0, 0.3723], ["N", 0.6667, 0.1667, 0.3723], ["N", 0.8333, 0.5, 0.3723], ["N", 0.0, 0.8333, 0.3723], ["N", 1.0, 0.3333, 0.3723], ["H", 0.3333, 1.0, 0.35], ["H", 0.1667, 0.1667, 0.35], ["H", 0.3333, 0.5, 0.35], ["H", 0.5, 0.8333, 0.35], ["H", 0.6667, 0.6667, 0.35], ["H", 0.6667, 0.1667, 0.35], ["H", 0.8333, 0.5, 0.35], ["H", 0.0, 0.8333, 0.35], ["H", 1.0, 0.3333, 0.35], ["Ga", 0.0017, 0.5019, 0.9991], ["Ga", 0.1686, 0.8324, 0.0008], ["Ga", 0.0069, 0.0012, 0.0], ["Ga", 0.1691, 0.3333, 0.0004], ["Ga", 0.3338, 0.6675, 0.0019], ["Ga", 0.3368, 0.1669, 0.9984], ["Ga", 0.4999, 0.501, 0.0005], ["Ga", 0.667, 0.8324, 0.0017], ["Ga", 0.5039, 0.0018, 0.0006], ["Ga", 0.6666, 0.3326, 0.9995], ["Ga", 0.835, 0.6638, 0.9982], ["Ga", 0.8381, 0.1671, 0.0009], ["N", 0.1673, 0.6666, 0.0147], ["N", 0.336, 0.0002, 0.0136], ["N", 0.1724, 0.1673, 0.0144], ["N", 0.3342, 0.4997, 0.0147], ["N", 0.5014, 0.8356, 0.0152], ["N", 0.4995, 0.3335, 0.0137], ["N", 0.6702, 0.6667, 0.0137], ["N", 0.8377, 0.9989, 0.0141], ["N", 0.6713, 0.1689, 0.0142], ["N", 0.833, 0.4982, 0.0137], ["N", 0.9992, 0.8306, 0.0136], ["N", 0.0015, 0.3357, 0.0138], ["Ga", 0.1664, 0.6665, 0.057], ["Ga", 0.3337, 0.0003, 0.0565], ["Ga", 0.168, 0.1668, 0.0566], ["Ga", 0.3335, 0.4996, 0.057], ["Ga", 0.5001, 0.8339, 0.0573], ["Ga", 0.4996, 0.333, 0.0564], ["Ga", 0.6677, 0.6665, 0.0566], ["Ga", 0.8344, 0.9999, 0.0568], ["Ga", 0.6675, 0.1674, 0.0567], ["Ga", 0.8333, 0.4999, 0.0562], ["Ga", 0.9993, 0.8326, 0.0564], ["Ga", 0.0003, 0.3342, 0.0565], ["N", 0.0, 0.5, 0.0708], ["N", 0.1667, 0.8333, 0.0708], ["N", 0.0, 0.0, 0.0708], ["N", 0.1667, 0.3333, 0.0708], ["N", 0.3333, 0.6667, 0.0708], ["N", 0.3333, 0.1667, 0.0708], ["N", 0.5, 0.5, 0.0708], ["N", 0.6667, 0.8333, 0.0708], ["N", 0.5, 0.0, 0.0708], ["N", 0.6667, 0.3333, 0.0708], ["N", 0.8333, 0.6667, 0.0708], ["N", 0.8333, 0.1667, 0.0708], ["Ga", 0.0, 0.5, 0.1136], ["Ga", 0.1667, 0.8333, 0.1136], ["Ga", 0.0, 0.0, 0.1136], ["Ga", 0.1667, 0.3333, 0.1136], ["Ga", 0.3333, 0.6667, 0.1136], ["Ga", 0.3333, 0.1667, 0.1136], ["Ga", 0.5, 0.5, 0.1136], ["Ga", 0.6667, 0.8333, 0.1136], ["Ga", 0.5, 0.0, 0.1136], ["Ga", 0.6667, 0.3333, 0.1136], ["Ga", 0.8333, 0.6667, 0.1136], ["Ga", 0.8333, 0.1667, 0.1136], ["N", 0.1667, 0.6667, 0.1276], ["N", 0.3333, 1.0, 0.1276], ["N", 0.1667, 0.1667, 0.1276], ["N", 0.3333, 0.5, 0.1276], ["N", 0.5, 0.8333, 0.1276], ["N", 0.5, 0.3333, 0.1276], ["N", 0.6667, 0.6667, 0.1276], ["N", 0.8333, 1.0, 0.1276], ["N", 0.6667, 0.1667, 0.1276], ["N", 0.8333, 0.5, 0.1276], ["N", 0.0, 0.8333, 0.1276], ["N", 1.0, 0.3333, 0.1276], ["Ga", 0.1667, 0.6667, 0.1703], ["Ga", 0.3333, 1.0, 0.1703], ["Ga", 0.1667, 0.1667, 0.1703], ["Ga", 0.3333, 0.5, 0.1703], ["Ga", 0.5, 0.8333, 0.1703], ["Ga", 0.5, 0.3333, 0.1703], ["Ga", 0.6667, 0.6667, 0.1703], ["Ga", 0.8333, 1.0, 0.1703], ["Ga", 0.6667, 0.1667, 0.1703], ["Ga", 0.8333, 0.5, 0.1703], ["Ga", 0.0, 0.8333, 0.1703], ["Ga", 1.0, 0.3333, 0.1703], ["N", 0.0, 0.5, 0.1843], ["N", 0.1667, 0.8333, 0.1843], ["N", 0.0, 0.0, 0.1843], ["N", 0.1667, 0.3333, 0.1843], ["N", 0.3333, 0.6667, 0.1843], ["N", 0.3333, 0.1667, 0.1843], ["N", 0.5, 0.5, 0.1843], ["N", 0.6667, 0.8333, 0.1843], ["N", 0.5, 0.0, 0.1843], ["N", 0.6667, 0.3333, 0.1843], ["N", 0.8333, 0.6667, 0.1843], ["N", 0.8333, 0.1667, 0.1843], ["Ga", 0.0, 0.5, 0.2271], ["Ga", 0.1667, 0.8333, 0.2271], ["Ga", 0.0, 0.0, 0.2271], ["Ga", 0.1667, 0.3333, 0.2271], ["Ga", 0.3333, 0.6667, 0.2271], ["Ga", 0.3333, 0.1667, 0.2271], ["Ga", 0.5, 0.5, 0.2271], ["Ga", 0.6667, 0.8333, 0.2271], ["Ga", 0.5, 0.0, 0.2271], ["Ga", 0.6667, 0.3333, 0.2271], ["Ga", 0.8333, 0.6667, 0.2271], ["Ga", 0.8333, 0.1667, 0.2271], ["N", 0.1667, 0.6667, 0.2411], ["N", 0.3333, 1.0, 0.2411], ["N", 0.1667, 0.1667, 0.2411], ["N", 0.3333, 0.5, 0.2411], ["N", 0.5, 0.8333, 0.2411], ["N", 0.5, 0.3333, 0.2411], ["N", 0.6667, 0.6667, 0.2411], ["N", 0.8333, 1.0, 0.2411], ["N", 0.6667, 0.1667, 0.2411], ["N", 0.8333, 0.5, 0.2411], ["N", 0.0, 0.8333, 0.2411], ["N", 1.0, 0.3333, 0.2411], ["H", 0.3333, 1.0, 0.2634], ["H", 0.1667, 0.1667, 0.2634], ["H", 0.3333, 0.5, 0.2634], ["H", 0.5, 0.8333, 0.2634], ["H", 0.6667, 0.6667, 0.2634], ["H", 0.6667, 0.1667, 0.2634], ["H", 0.8333, 0.5, 0.2634], ["H", 0.0, 0.8333, 0.2634], ["H", 1.0, 0.3333, 0.2634], ["O", 0.8193, 0.7071, 0.6568], ["O", 0.5223, 0.5234, 0.8611], ["Ti", 0.9818, 0.869, 0.6734], ["O", 0.5207, 0.9778, 0.8627], ["Zr", 0.3264, 0.8285, 0.8877], ["O", 0.6701, 0.1723, 0.6976], ["O", 0.2528, 0.9069, 0.8564], ["Ti", 0.2582, 0.8983, 0.7723], ["O", 0.9275, 0.8189, 0.7174], ["O", 0.6346, 0.6723, 0.9131], ["Zr", 0.658, 0.5011, 0.9341], ["O", 0.475, 0.4802, 0.651], ["O", 0.515, 0.8321, 0.9097], ["O", 0.235, 0.317, 0.8022], ["Ti", 0.6797, 0.9984, 0.9422], ["O", 0.4431, 0.6363, 0.7589], ["O", 0.8454, 0.1722, 0.6543], ["O", 0.51, 0.6041, 0.6997], ["O", 0.1573, 0.8327, 0.9602], ["Ti", 0.5257, 0.0267, 0.7261], ["Ti", 0.5, 0.6527, 0.8792], ["O", 0.8236, 0.1012, 0.8564], ["O", 0.339, 0.6614, 0.8659], ["O", 0.3555, 0.008, 0.9138], ["Ti", 0.3571, 0.4504, 0.7731], ["O", 0.0415, 0.4141, 0.8494], ["Ti", 0.7028, 0.574, 0.8016], ["O", 0.8333, 0.6401, 0.9571], ["O", 0.222, 0.3388, 0.7026], ["Ti", 0.343, 0.5037, 0.6752], ["O", 0.6805, 0.9499, 0.8045], ["O", 0.3016, 0.0574, 0.7552], ["O", 0.9818, 0.2921, 0.7001], ["O", 0.6333, 0.1209, 0.7561], ["Ti", 0.0551, 0.1887, 0.7852], ["O", 0.8413, 0.1358, 0.9603], ["O", 0.1501, 0.313, 0.9615], ["Ti", 0.5045, 0.1606, 0.9329], ["O", 0.8693, 0.0555, 0.7606], ["O", 0.2907, 0.1262, 0.83], ["Zr", 0.8158, 0.9198, 0.8284], ["O", 0.3665, 0.5473, 0.9095], ["O", 0.4007, 0.9601, 0.8001], ["O", 0.5785, 0.9022, 0.7088], ["Ti", 0.0373, 0.683, 0.9376], ["O", 0.2432, 0.3505, 0.8639], ["Ti", 0.1314, 0.9525, 0.8354], ["O", 0.0112, 0.5398, 0.9599], ["O", 0.7889, 0.5171, 0.7026], ["Zr", 0.9284, 0.6382, 0.7369], ["O", 0.9672, 0.4787, 0.6545], ["Zr", 0.84, 0.804, 0.8961], ["O", 0.1519, 0.6872, 0.9075], ["Ti", 0.689, 0.4269, 0.8679], ["O", 0.6614, 0.1065, 0.9113], ["O", 0.7635, 0.531, 0.8343], ["O", 0.2731, 0.5954, 0.7089], ["Zr", 0.0282, 0.1865, 0.9325], ["O", 0.6649, 0.3512, 0.6557], ["O", 0.5656, 0.3195, 0.9079], ["Ti", 0.1754, 0.4536, 0.8782], ["O", 0.3507, 0.1441, 0.9576], ["O", 0.7884, 0.581, 0.8967], ["O", 0.9938, 0.0179, 0.651], ["Ti", 0.7367, 0.1086, 0.7863], ["O", 0.0166, 0.0541, 0.813], ["O", 0.5396, 0.0348, 0.6536], ["O", 0.7901, 0.5645, 0.7686], ["O", 0.5269, 0.2883, 0.8478], ["Ti", 0.5048, 0.1763, 0.6731], ["O", 0.1136, 0.1319, 0.7509], ["Ti", 0.946, 0.0005, 0.7306], ["O", 0.9492, 0.8778, 0.8574], ["O", 0.6376, 0.3293, 0.9597], ["O", 0.0154, 0.8391, 0.9164], ["O", 0.7808, 0.3341, 0.8676], ["O", 0.6813, 0.1885, 0.8171], ["O", 0.1215, 0.8706, 0.8026], ["O", 0.6687, 0.8766, 0.6522], ["Ti", 0.0512, 0.1922, 0.6783], ["O", 0.1089, 0.8433, 0.6558], ["Ti", 0.6733, 0.9938, 0.8826], ["O", 0.3664, 0.1555, 0.6506], ["Ti", 0.1729, 0.0085, 0.9341], ["O", 0.0579, 0.3399, 0.9055], ["O", 0.1146, 0.7476, 0.7527], ["Ti", 0.866, 0.2751, 0.841], ["O", 0.395, 0.3548, 0.7491], ["Zr", 0.8499, 0.3729, 0.6865], ["O", 0.5445, 0.0345, 0.9605], ["O", 0.9824, 0.488, 0.7241], ["Ti", 0.4376, 0.725, 0.7271], ["Ti", 0.1212, 0.4325, 0.7239], ["O", 0.1097, 0.0697, 0.6987], ["O", 0.4875, 0.3239, 0.6979], ["Ti", 0.4723, 0.6613, 0.9394], ["Zr", 0.3756, 0.3414, 0.8365], ["O", 0.3908, 0.8536, 0.744], ["O", 0.8143, 0.979, 0.9126], ["O", 0.5152, 0.5276, 0.9599], ["O", 0.3482, 0.6673, 0.9623], ["O", 0.6797, 0.8247, 0.8652], ["O", 0.5018, 0.4782, 0.8018], ["O", 0.9221, 0.2398, 0.8007], ["O", 0.6387, 0.8333, 0.9615], ["O", 0.1697, 0.3255, 0.6512], ["Zr", 0.4657, 0.0815, 0.8334], ["Zr", 0.3003, 0.1843, 0.723], ["O", 0.8642, 0.0298, 0.6992], ["O", 0.4007, 0.0689, 0.7058], ["O", 0.1586, 0.3968, 0.7596], ["O", 0.0475, 0.0227, 0.9604], ["Zr", 0.6222, 0.5148, 0.6833], ["Ti", 0.6954, 0.0151, 0.6749], ["O", 0.3282, 0.6236, 0.6524], ["O", 0.763, 0.754, 0.8045], ["O", 0.152, 0.1229, 0.9109]]}, "structure_after_r2scan": {"lattice_angstrom": [[9.567, 5.524, 0.0], [-9.567, 5.524, 0.0], [0.0, 0.0, 45.743]], "sites_fractional": [["Ga", 0.9963, 0.4993, 0.6153], ["Ga", 0.1591, 0.8348, 0.6159], ["Ga", 0.998, 0.0038, 0.6108], ["Ga", 0.1651, 0.3331, 0.6111], ["Ga", 0.3305, 0.6635, 0.6134], ["Ga", 0.3338, 0.1655, 0.6122], ["Ga", 0.4941, 0.4972, 0.6108], ["Ga", 0.6647, 0.8363, 0.6129], ["Ga", 0.5001, 0.0006, 0.6138], ["Ga", 0.6666, 0.3368, 0.6141], ["Ga", 0.8297, 0.6719, 0.6156], ["Ga", 0.8332, 0.169, 0.6135], ["N", 0.1633, 0.6685, 0.6017], ["N", 0.3293, 0.9941, 0.5999], ["N", 0.1685, 0.1672, 0.5984], ["N", 0.33, 0.4992, 0.5976], ["N", 0.4956, 0.8323, 0.5997], ["N", 0.5004, 0.3332, 0.5986], ["N", 0.6631, 0.6679, 0.6], ["N", 0.8308, 0.0026, 0.5983], ["N", 0.6668, 0.1703, 0.5996], ["N", 0.8317, 0.5057, 0.6007], ["N", 0.9954, 0.8339, 0.5993], ["N", 0.9984, 0.3352, 0.5992], ["Ga", 0.1659, 0.6672, 0.5579], ["Ga", 0.3325, 0.9982, 0.5571], ["Ga", 0.1674, 0.1669, 0.5561], ["Ga", 0.3329, 0.5002, 0.5557], ["Ga", 0.4992, 0.8333, 0.5569], ["Ga", 0.5006, 0.333, 0.5563], ["Ga", 0.6672, 0.6673, 0.5569], ["Ga", 0.8328, 0.0007, 0.5562], ["Ga", 0.6669, 0.1674, 0.557], ["Ga", 0.8331, 0.5011, 0.5576], ["Ga", 0.9994, 0.8327, 0.5568], ["Ga", 0.9993, 0.3337, 0.5567], ["N", 0.0, 0.5, 0.5426], ["N", 0.1667, 0.8333, 0.5426], ["N", 0.0, 0.0, 0.5426], ["N", 0.1667, 0.3333, 0.5426], ["N", 0.3333, 0.6667, 0.5426], ["N", 0.3333, 0.1667, 0.5426], ["N", 0.5, 0.5, 0.5426], ["N", 0.6667, 0.8333, 0.5426], ["N", 0.5, 0.0, 0.5426], ["N", 0.6667, 0.3333, 0.5426], ["N", 0.8333, 0.6667, 0.5426], ["N", 0.8333, 0.1667, 0.5426], ["Ga", 0.0, 0.5, 0.4998], ["Ga", 0.1667, 0.8333, 0.4998], ["Ga", 0.0, 0.0, 0.4998], ["Ga", 0.1667, 0.3333, 0.4998], ["Ga", 0.3333, 0.6667, 0.4998], ["Ga", 0.3333, 0.1667, 0.4998], ["Ga", 0.5, 0.5, 0.4998], ["Ga", 0.6667, 0.8333, 0.4998], ["Ga", 0.5, 0.0, 0.4998], ["Ga", 0.6667, 0.3333, 0.4998], ["Ga", 0.8333, 0.6667, 0.4998], ["Ga", 0.8333, 0.1667, 0.4998], ["N", 0.1667, 0.6667, 0.4858], ["N", 0.3333, 1.0, 0.4858], ["N", 0.1667, 0.1667, 0.4858], ["N", 0.3333, 0.5, 0.4858], ["N", 0.5, 0.8333, 0.4858], ["N", 0.5, 0.3333, 0.4858], ["N", 0.6667, 0.6667, 0.4858], ["N", 0.8333, 1.0, 0.4858], ["N", 0.6667, 0.1667, 0.4858], ["N", 0.8333, 0.5, 0.4858], ["N", 0.0, 0.8333, 0.4858], ["N", 1.0, 0.3333, 0.4858], ["Ga", 0.1667, 0.6667, 0.443], ["Ga", 0.3333, 1.0, 0.443], ["Ga", 0.1667, 0.1667, 0.443], ["Ga", 0.3333, 0.5, 0.443], ["Ga", 0.5, 0.8333, 0.443], ["Ga", 0.5, 0.3333, 0.443], ["Ga", 0.6667, 0.6667, 0.443], ["Ga", 0.8333, 1.0, 0.443], ["Ga", 0.6667, 0.1667, 0.443], ["Ga", 0.8333, 0.5, 0.443], ["Ga", 0.0, 0.8333, 0.443], ["Ga", 1.0, 0.3333, 0.443], ["N", 0.0, 0.5, 0.4291], ["N", 0.1667, 0.8333, 0.4291], ["N", 0.0, 0.0, 0.4291], ["N", 0.1667, 0.3333, 0.4291], ["N", 0.3333, 0.6667, 0.4291], ["N", 0.3333, 0.1667, 0.4291], ["N", 0.5, 0.5, 0.4291], ["N", 0.6667, 0.8333, 0.4291], ["N", 0.5, 0.0, 0.4291], ["N", 0.6667, 0.3333, 0.4291], ["N", 0.8333, 0.6667, 0.4291], ["N", 0.8333, 0.1667, 0.4291], ["Ga", 0.0, 0.5, 0.3863], ["Ga", 0.1667, 0.8333, 0.3863], ["Ga", 0.0, 0.0, 0.3863], ["Ga", 0.1667, 0.3333, 0.3863], ["Ga", 0.3333, 0.6667, 0.3863], ["Ga", 0.3333, 0.1667, 0.3863], ["Ga", 0.5, 0.5, 0.3863], ["Ga", 0.6667, 0.8333, 0.3863], ["Ga", 0.5, 0.0, 0.3863], ["Ga", 0.6667, 0.3333, 0.3863], ["Ga", 0.8333, 0.6667, 0.3863], ["Ga", 0.8333, 0.1667, 0.3863], ["N", 0.1667, 0.6667, 0.3723], ["N", 0.3333, 1.0, 0.3723], ["N", 0.1667, 0.1667, 0.3723], ["N", 0.3333, 0.5, 0.3723], ["N", 0.5, 0.8333, 0.3723], ["N", 0.5, 0.3333, 0.3723], ["N", 0.6667, 0.6667, 0.3723], ["N", 0.8333, 1.0, 0.3723], ["N", 0.6667, 0.1667, 0.3723], ["N", 0.8333, 0.5, 0.3723], ["N", 0.0, 0.8333, 0.3723], ["N", 1.0, 0.3333, 0.3723], ["H", 0.3333, 1.0, 0.35], ["H", 0.1667, 0.1667, 0.35], ["H", 0.3333, 0.5, 0.35], ["H", 0.5, 0.8333, 0.35], ["H", 0.6667, 0.6667, 0.35], ["H", 0.6667, 0.1667, 0.35], ["H", 0.8333, 0.5, 0.35], ["H", 0.0, 0.8333, 0.35], ["H", 1.0, 0.3333, 0.35], ["Ga", 0.0019, 0.501, 0.9993], ["Ga", 0.169, 0.8314, 0.0008], ["Ga", 0.007, 0.0, 1.0], ["Ga", 0.1695, 0.3322, 0.0002], ["Ga", 0.3344, 0.6664, 0.0016], ["Ga", 0.3369, 0.1654, 0.9984], ["Ga", 0.5004, 0.4997, 0.0004], ["Ga", 0.6671, 0.8313, 0.0016], ["Ga", 0.5044, 0.0008, 0.0006], ["Ga", 0.667, 0.3315, 0.9996], ["Ga", 0.835, 0.6626, 0.998], ["Ga", 0.8385, 0.1662, 0.0009], ["N", 0.168, 0.6658, 0.0146], ["N", 0.3366, 0.9993, 0.0136], ["N", 0.1727, 0.1662, 0.0142], ["N", 0.3348, 0.4988, 0.0145], ["N", 0.5019, 0.8346, 0.015], ["N", 0.4997, 0.3322, 0.0136], ["N", 0.6706, 0.6658, 0.0136], ["N", 0.838, 0.9981, 0.014], ["N", 0.672, 0.1681, 0.0141], ["N", 0.8334, 0.4976, 0.0137], ["N", 0.9997, 0.8295, 0.0134], ["N", 0.0022, 0.3347, 0.0136], ["Ga", 0.1665, 0.6664, 0.0569], ["Ga", 0.3338, 0.0003, 0.0565], ["Ga", 0.1681, 0.1668, 0.0565], ["Ga", 0.3335, 0.4995, 0.0569], ["Ga", 0.5, 0.8338, 0.0572], ["Ga", 0.4994, 0.3328, 0.0564], ["Ga", 0.6678, 0.6664, 0.0565], ["Ga", 0.8343, 0.9998, 0.0567], ["Ga", 0.6676, 0.1674, 0.0567], ["Ga", 0.8333, 0.4998, 0.0562], ["Ga", 0.9991, 0.8324, 0.0563], ["Ga", 0.0004, 0.3341, 0.0565], ["N", 0.0, 0.5, 0.0708], ["N", 0.1667, 0.8333, 0.0708], ["N", 0.0, 0.0, 0.0708], ["N", 0.1667, 0.3333, 0.0708], ["N", 0.3333, 0.6667, 0.0708], ["N", 0.3333, 0.1667, 0.0708], ["N", 0.5, 0.5, 0.0708], ["N", 0.6667, 0.8333, 0.0708], ["N", 0.5, 0.0, 0.0708], ["N", 0.6667, 0.3333, 0.0708], ["N", 0.8333, 0.6667, 0.0708], ["N", 0.8333, 0.1667, 0.0708], ["Ga", 0.0, 0.5, 0.1136], ["Ga", 0.1667, 0.8333, 0.1136], ["Ga", 0.0, 0.0, 0.1136], ["Ga", 0.1667, 0.3333, 0.1136], ["Ga", 0.3333, 0.6667, 0.1136], ["Ga", 0.3333, 0.1667, 0.1136], ["Ga", 0.5, 0.5, 0.1136], ["Ga", 0.6667, 0.8333, 0.1136], ["Ga", 0.5, 0.0, 0.1136], ["Ga", 0.6667, 0.3333, 0.1136], ["Ga", 0.8333, 0.6667, 0.1136], ["Ga", 0.8333, 0.1667, 0.1136], ["N", 0.1667, 0.6667, 0.1276], ["N", 0.3333, 1.0, 0.1276], ["N", 0.1667, 0.1667, 0.1276], ["N", 0.3333, 0.5, 0.1276], ["N", 0.5, 0.8333, 0.1276], ["N", 0.5, 0.3333, 0.1276], ["N", 0.6667, 0.6667, 0.1276], ["N", 0.8333, 1.0, 0.1276], ["N", 0.6667, 0.1667, 0.1276], ["N", 0.8333, 0.5, 0.1276], ["N", 0.0, 0.8333, 0.1276], ["N", 1.0, 0.3333, 0.1276], ["Ga", 0.1667, 0.6667, 0.1703], ["Ga", 0.3333, 1.0, 0.1703], ["Ga", 0.1667, 0.1667, 0.1703], ["Ga", 0.3333, 0.5, 0.1703], ["Ga", 0.5, 0.8333, 0.1703], ["Ga", 0.5, 0.3333, 0.1703], ["Ga", 0.6667, 0.6667, 0.1703], ["Ga", 0.8333, 1.0, 0.1703], ["Ga", 0.6667, 0.1667, 0.1703], ["Ga", 0.8333, 0.5, 0.1703], ["Ga", 0.0, 0.8333, 0.1703], ["Ga", 1.0, 0.3333, 0.1703], ["N", 0.0, 0.5, 0.1843], ["N", 0.1667, 0.8333, 0.1843], ["N", 0.0, 0.0, 0.1843], ["N", 0.1667, 0.3333, 0.1843], ["N", 0.3333, 0.6667, 0.1843], ["N", 0.3333, 0.1667, 0.1843], ["N", 0.5, 0.5, 0.1843], ["N", 0.6667, 0.8333, 0.1843], ["N", 0.5, 0.0, 0.1843], ["N", 0.6667, 0.3333, 0.1843], ["N", 0.8333, 0.6667, 0.1843], ["N", 0.8333, 0.1667, 0.1843], ["Ga", 0.0, 0.5, 0.2271], ["Ga", 0.1667, 0.8333, 0.2271], ["Ga", 0.0, 0.0, 0.2271], ["Ga", 0.1667, 0.3333, 0.2271], ["Ga", 0.3333, 0.6667, 0.2271], ["Ga", 0.3333, 0.1667, 0.2271], ["Ga", 0.5, 0.5, 0.2271], ["Ga", 0.6667, 0.8333, 0.2271], ["Ga", 0.5, 0.0, 0.2271], ["Ga", 0.6667, 0.3333, 0.2271], ["Ga", 0.8333, 0.6667, 0.2271], ["Ga", 0.8333, 0.1667, 0.2271], ["N", 0.1667, 0.6667, 0.2411], ["N", 0.3333, 1.0, 0.2411], ["N", 0.1667, 0.1667, 0.2411], ["N", 0.3333, 0.5, 0.2411], ["N", 0.5, 0.8333, 0.2411], ["N", 0.5, 0.3333, 0.2411], ["N", 0.6667, 0.6667, 0.2411], ["N", 0.8333, 1.0, 0.2411], ["N", 0.6667, 0.1667, 0.2411], ["N", 0.8333, 0.5, 0.2411], ["N", 0.0, 0.8333, 0.2411], ["N", 1.0, 0.3333, 0.2411], ["H", 0.3333, 1.0, 0.2634], ["H", 0.1667, 0.1667, 0.2634], ["H", 0.3333, 0.5, 0.2634], ["H", 0.5, 0.8333, 0.2634], ["H", 0.6667, 0.6667, 0.2634], ["H", 0.6667, 0.1667, 0.2634], ["H", 0.8333, 0.5, 0.2634], ["H", 0.0, 0.8333, 0.2634], ["H", 1.0, 0.3333, 0.2634], ["O", 0.8195, 0.7034, 0.6564], ["O", 0.5239, 0.5131, 0.8613], ["Ti", 0.98, 0.8639, 0.6732], ["O", 0.5201, 0.9674, 0.8625], ["Zr", 0.328, 0.8214, 0.888], ["O", 0.6694, 0.1647, 0.6979], ["O", 0.2553, 0.9004, 0.8564], ["Ti", 0.2556, 0.8877, 0.772], ["O", 0.9272, 0.8119, 0.717], ["O", 0.6344, 0.6668, 0.913], ["Zr", 0.6575, 0.4945, 0.9341], ["O", 0.4743, 0.4746, 0.651], ["O", 0.5135, 0.8241, 0.9096], ["O", 0.2323, 0.3073, 0.8022], ["Ti", 0.6823, 0.9963, 0.9424], ["O", 0.4424, 0.6293, 0.7588], ["O", 0.8407, 0.1706, 0.6543], ["O", 0.509, 0.5967, 0.6997], ["O", 0.1582, 0.8294, 0.9603], ["Ti", 0.5258, 0.0196, 0.7263], ["Ti", 0.4996, 0.6421, 0.8793], ["O", 0.8236, 0.0934, 0.8566], ["O", 0.3374, 0.6524, 0.8663], ["O", 0.355, 0.0023, 0.9141], ["Ti", 0.3543, 0.4436, 0.773], ["O", 0.0402, 0.4072, 0.8489], ["Ti", 0.6997, 0.5633, 0.8014], ["O", 0.8321, 0.6367, 0.957], ["O", 0.2227, 0.3324, 0.7027], ["Ti", 0.3413, 0.4977, 0.6749], ["O", 0.6766, 0.939, 0.8052], ["O", 0.2923, 0.0446, 0.755], ["O", 0.9823, 0.2857, 0.7], ["O", 0.6307, 0.1121, 0.7567], ["Ti", 0.0539, 0.1802, 0.7856], ["O", 0.8425, 0.1348, 0.9603], ["O", 0.1522, 0.3116, 0.9612], ["Ti", 0.5038, 0.1537, 0.9331], ["O", 0.8633, 0.0405, 0.7605], ["O", 0.2868, 0.1165, 0.8296], ["Zr", 0.8147, 0.9109, 0.8287], ["O", 0.3686, 0.5392, 0.9097], ["O", 0.3999, 0.9531, 0.7997], ["O", 0.5775, 0.8948, 0.7085], ["Ti", 0.0389, 0.6792, 0.9377], ["O", 0.2424, 0.3441, 0.8634], ["Ti", 0.1295, 0.9427, 0.8355], ["O", 0.0106, 0.5355, 0.9599], ["O", 0.7873, 0.5096, 0.7022], ["Zr", 0.9255, 0.6297, 0.7365], ["O", 0.9687, 0.4759, 0.6545], ["Zr", 0.8395, 0.7975, 0.8966], ["O", 0.153, 0.6828, 0.9078], ["Ti", 0.6858, 0.4176, 0.8679], ["O", 0.659, 0.0989, 0.9112], ["O", 0.7593, 0.5167, 0.8337], ["O", 0.2724, 0.5887, 0.7086], ["Zr", 0.0298, 0.1831, 0.9327], ["O", 0.6639, 0.344, 0.6557], ["O", 0.5654, 0.3126, 0.9079], ["Ti", 0.1744, 0.4474, 0.8775], ["O", 0.3489, 0.1387, 0.9576], ["O", 0.7855, 0.5727, 0.8964], ["O", 0.9951, 0.0161, 0.6511], ["Ti", 0.7328, 0.098, 0.787], ["O", 0.0145, 0.0432, 0.8126], ["O", 0.5367, 0.0293, 0.6537], ["O", 0.7871, 0.555, 0.7683], ["O", 0.5231, 0.2761, 0.8481], ["Ti", 0.5036, 0.1685, 0.6731], ["O", 0.1098, 0.1254, 0.7507], ["Ti", 0.9442, 0.9937, 0.7309], ["O", 0.9479, 0.8701, 0.8577], ["O", 0.6373, 0.3251, 0.9598], ["O", 0.0151, 0.8334, 0.9167], ["O", 0.7787, 0.3248, 0.8678], ["O", 0.6802, 0.1792, 0.8176], ["O", 0.1197, 0.8587, 0.8032], ["O", 0.67, 0.8737, 0.6521], ["Ti", 0.055, 0.1877, 0.6788], ["O", 0.1085, 0.8403, 0.6557], ["Ti", 0.6728, 0.9857, 0.8827], ["O", 0.3661, 0.1523, 0.6508], ["Ti", 0.1733, 0.0041, 0.9343], ["O", 0.058, 0.3344, 0.9051], ["O", 0.112, 0.7373, 0.7528], ["Ti", 0.8638, 0.2666, 0.8412], ["O", 0.3912, 0.3462, 0.7494], ["Zr", 0.8495, 0.3655, 0.6858], ["O", 0.5447, 0.0309, 0.9605], ["O", 0.9814, 0.4814, 0.7234], ["Ti", 0.4369, 0.7173, 0.7268], ["Ti", 0.1201, 0.4268, 0.7238], ["O", 0.1106, 0.0647, 0.6986], ["O", 0.4873, 0.3172, 0.6982], ["Ti", 0.4731, 0.6573, 0.9394], ["Zr", 0.3744, 0.332, 0.8365], ["O", 0.3891, 0.8456, 0.7435], ["O", 0.8133, 0.9737, 0.9128], ["O", 0.5165, 0.524, 0.9599], ["O", 0.3485, 0.6638, 0.9621], ["O", 0.6792, 0.8166, 0.8655], ["O", 0.4988, 0.4684, 0.8018], ["O", 0.9193, 0.2284, 0.8006], ["O", 0.6396, 0.8301, 0.9614], ["O", 0.1702, 0.3233, 0.6512], ["Zr", 0.4604, 0.0697, 0.8338], ["Zr", 0.2995, 0.1772, 0.7229], ["O", 0.8648, 0.0236, 0.6986], ["O", 0.4011, 0.0628, 0.7061], ["O", 0.1563, 0.3895, 0.7596], ["O", 0.0461, 0.019, 0.9603], ["Zr", 0.6202, 0.5071, 0.6836], ["Ti", 0.6981, 0.0108, 0.6752], ["O", 0.3291, 0.6199, 0.6524], ["O", 0.7615, 0.7435, 0.8053], ["O", 0.1517, 0.1179, 0.9109]]}, "definitions": "The barrier for holes is the channel's valence edge less the insulator's, and that for electrons is the insulator's conduction edge less the channel's. By our own rule, the glass's valence edge passes over one filled level for every 20 anions, which in oxides usually puts it 0.2 to 0.7 eV under the highest, and with nitrogen can put it further. Its conduction edge passes over up to as many empty levels that are spread over fewer than ten atoms.", "run_times": ["r²SCAN and HSE06 on the channel's crystal (4 atoms): 11 s on 16 vCPUs (Intel Xeon).", "melt, quench and vibrations of the glass with PET-MAD, 6 runs (102 atoms): 931 to 2,815 s each on 4 vCPUs (AMD EPYC, Intel Xeon).", "r²SCAN relaxation of the glass in the DFT code, 6 runs (102 atoms): 165 to 732 s each on 16 vCPUs (AMD EPYC, Intel Xeon).", "levels of the glass in the DFT code, once with HSE06 and twice with dielectric-dependent PBE0, 6 runs (102 atoms): 257 to 531 s each on 16 vCPUs (AMD EPYC, Intel Xeon).", "melt and quench of the insulator on the channel with PET-MAD, 10 runs (285 atoms): 976 to 1,726 s each on 16 vCPUs (AMD EPYC, Intel Xeon).", "r²SCAN relaxation of the stack in the DFT code, 10 runs (375 atoms): 345 to 921 s each on 16 vCPUs (AMD EPYC, Intel Xeon)."]}